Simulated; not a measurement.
{"material": "amorphous W₆₄Ta₃₆", "nominal_atomic_percent": {"Ta": 36.0, "W": 64.0}, "how_its_cells_were_made": "The learned potential PET-MAD-S 1.6 cooled 6 melts of about 100 atoms (starting temperature 3300 to 3500 K) at 26 to 250 K/ps, with its pressure corrected to DFT's, to 45% of their starting temperature, and then to 300 K in a few ps. VASP, in r²SCAN at one k-point, without spin, then relaxed each glass's atoms and volume at 0 K. So fast a quench leaves more disorder than a real glass has, and the composition may really crystallise or unmix.", "cell": "Number 6 of 6. One cell's values scatter about the glass's.", "atoms_in_the_cell": {"Ta": 36, "W": 64}, "structure": {"method": "A learned potential's quench, relaxed in r²SCAN by VASP.", "cubic_cell_side_angstrom": 11.993, "positions_angstrom": {"Ta": [[9.69, 10.72, 9.27], [0.27, 4.31, 7.81], [6.63, 3.22, 3.26], [3.97, 6.17, 10.23], [2.48, 9.63, 3.14], [11.99, 4.39, 5.0], [6.6, 6.86, 9.16], [9.27, 4.84, 8.98], [8.32, 0.03, 11.91], [6.78, 11.6, 9.42], [7.73, 2.22, 8.15], [6.92, 9.79, 5.62], [5.45, 6.0, 2.91], [9.33, 7.79, 9.19], [9.88, 9.04, 6.38], [7.66, 7.86, 1.42], [0.48, 8.88, 1.34], [10.04, 9.04, 11.67], [0.25, 1.75, 6.28], [11.87, 9.93, 4.03], [8.71, 0.98, 2.67], [5.77, 0.08, 6.93], [9.59, 3.39, 3.7], [11.23, 6.69, 7.03], [1.63, 9.09, 6.24], [4.4, 1.52, 4.84], [9.03, 2.36, 10.51], [7.38, 9.17, 10.95], [4.77, 2.43, 7.85], [10.09, 6.33, 4.36], [3.84, 0.14, 9.71], [4.14, 11.7, 2.5], [4.64, 4.61, 5.37], [10.94, 2.01, 1.12], [2.82, 0.05, 7.07], [3.18, 7.38, 1.85]], "W": [[6.16, 1.26, 1.64], [10.5, 11.05, 1.64], [1.94, 7.9, 10.99], [7.31, 9.3, 8.17], [7.85, 7.82, 4.11], [3.63, 7.5, 4.69], [2.91, 10.51, 0.04], [1.48, 1.02, 11.22], [2.36, 5.16, 3.38], [0.46, 10.19, 11.0], [3.47, 4.93, 0.69], [1.0, 6.09, 0.84], [3.99, 7.11, 7.55], [3.97, 3.19, 2.73], [4.98, 9.07, 0.88], [5.87, 3.99, 0.61], [1.94, 5.99, 6.02], [9.41, 1.44, 5.52], [4.17, 10.56, 5.13], [6.64, 4.73, 7.37], [8.29, 5.42, 2.15], [1.78, 11.85, 4.6], [7.33, 10.5, 2.03], [5.8, 6.67, 0.04], [11.78, 8.87, 8.79], [11.35, 11.23, 6.51], [0.75, 7.25, 3.73], [6.41, 4.31, 9.95], [4.78, 9.13, 10.18], [2.48, 9.71, 9.04], [2.44, 3.12, 5.8], [11.32, 0.71, 3.73], [6.99, 2.51, 5.74], [10.47, 6.76, 1.24], [11.44, 6.42, 10.2], [10.75, 4.54, 11.86], [4.64, 9.66, 7.53], [7.52, 5.15, 4.81], [11.75, 2.83, 10.2], [8.26, 3.05, 0.88], [9.9, 8.71, 2.76], [6.66, 0.06, 4.22], [3.74, 3.12, 10.51], [1.58, 2.2, 3.25], [9.56, 4.08, 6.45], [1.57, 4.75, 10.41], [6.12, 1.83, 10.79], [1.14, 11.81, 1.74], [8.38, 6.8, 6.79], [1.91, 2.24, 8.61], [1.63, 6.92, 8.54], [3.25, 4.59, 8.06], [5.93, 7.21, 5.85], [9.25, 10.86, 4.32], [1.42, 3.23, 0.82], [8.53, 11.59, 6.97], [5.58, 11.39, 11.89], [0.59, 11.84, 8.77], [10.44, 1.54, 8.28], [8.37, 5.88, 11.3], [11.56, 4.58, 2.43], [5.48, 9.03, 3.41], [10.94, 0.24, 11.16], [3.72, 1.49, 0.54]]}}, "density": {"method": "The volume that VASP's r²SCAN gave after the learned potential's quench.", "known_error": "Against 31 measured amorphous metals it was 3% high on average, and its root-mean-square error in a change was 9%.", "g_per_cm3": 17.6}, "resistivity": {"method": "Calculated by the Kubo–Greenwood formula, in r²SCAN without spin, by our plane-wave PAW DFT code, at 500 eV on a shifted 3×3×3 mesh. The formula's delta function is broadened to a half-width of 0.1 eV at 1/e of its height. The conductivity is averaged over the axes. The structure is VASP's relaxed one, with no thermal motion, so the temperature enters only by the Fermi function. Spin–orbit coupling, localisation beyond the cell, and a real sample's impurities, voids and surfaces are left out.", "known_error": "It narrowly missed our bar on 93 measured amorphous metals with under 40% of Mn, Fe and Co. It was about 10% low on average, and the root-mean-square error of the logarithm was 26% (32% among films), against 53% for one constant. By a split made afterwards, the 71 that are based on transition metals give 21% against 28%, with 83% of clearly different pairs in the right order, where our bar is 85%. All ten that measure over 300 µΩ cm came out at 0.4 to 0.7 of that. Only one of the 93 held nitrogen, and none was a boride or phosphide of an early transition metal.", "cautions": ["Some of these results are doubtful; see the notes after them."], "at_300_k_microohm_cm": 141.0, "at_other_broadenings_microohm_cm": {"0.05 eV": 153.0, "0.2 eV": 137.0, "0.4 eV": 134.0}, "notes_on_the_results": {"cautions": ["In this cell, the program found no broadening at which the conductivity is level at 300 K.", "Among the checked alloys that were calculated at 100 to 200 µΩ cm, one constant did as well as this method (22%), so a small difference from another such alloy may not be real."]}}, "density_of_states": {"method": "Our sums over the same levels, in r²SCAN without spin, by our plane-wave PAW DFT code, each broadened by exp(−x²/s²) with s = 0.15 eV, and counting both spins.", "known_error": "It wasn't checked against measurements. A measured Sommerfeld coefficient is larger than the bare one, by the electrons' coupling to vibrations and spins.", "at_the_fermi_level_per_ev_and_atom": 0.72}, "run_times": ["r²SCAN ground state and Kubo–Greenwood sums in our DFT code (100 atoms): 386 s on 16 vCPUs (AMD EPYC)."]}